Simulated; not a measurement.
{"formula": "Sr2RhBiN", "space_group": "P4/mmm", "property": "relaxed structure and formation energy", "method": {"name": "r²SCAN+rVV10", "program": "dft"}, "notes": ["A learned potential took the relaxation's first steps, and DFT finished it. No distortion of lower symmetry was looked for, except any that an order of spins or orbitals brings, so the crystal may be unstable against one.", "The hull is built from a list of measured and predicted phases of these elements, in the same method. Most of those were relaxed by a learned potential and then loosely by DFT, which in a few left the potential's cell as it was.", "In our tests the cohesive energies of 22 transition metals missed by 0.4 eV per atom on average, and a compound carries its elements' errors in proportion.", "Without spin–orbit coupling, which lowers free atoms of Tl, Pb, Bi and Po, the cohesive energy is too high.", "The states at the Fermi level are averaged over about 0.1 eV.", "Our list of phases has no other structure of this formula, so none was compared."], "caution": "Some of these results are doubtful; see the notes after them.", "values": {"formation_energy_eV_per_atom": -0.748, "energy_above_hull_meV_per_atom": 69, "cohesive_energy_eV_per_atom": 4.16, "band_gap_eV": 0.0, "states_at_fermi_level_per_eV_per_atom": 0.51, "unenhanced_sommerfeld_coefficient_mJ_per_K2_per_mol_of_atoms": 1.21, "density_g_per_cm3": 6.86, "volume_Å3_per_atom": 24.26, "magnetic_order": "antiferromagnetic", "kind_of_order_is_decided_in_this_method": false, "net_moment_μB_per_formula_unit": 0.0, "formation_energy_with_spin_orbit_eV_per_atom": -0.757, "band_gap_with_spin_orbit_eV": 0.0, "states_at_fermi_level_with_spin_orbit_per_eV_per_atom": 0.47, "dimensions_of_bonding": 3, "is_polar": false, "nearest_neighbours_Å": {"Rh–N": 1.87, "Sr–N": 2.84, "Sr–Bi": 3.41}, "neighbours": {"Sr": "2 N at 2.84 Å (180° apart), 4 Rh at 3.41 Å and 4 Bi at 3.41 Å", "Rh": "2 N at 1.87 Å (180° apart) and 8 Sr at 3.41 Å", "Bi": "8 Sr at 3.41 Å", "N": "2 Rh at 1.87 Å (180° apart) and 4 Sr at 2.84 Å [NRh₂Sr₄ octahedron, uneven bonds]"}, "shortest_distances_of_other_pairs_Å": {"Sr–Sr": 3.75, "Rh–Rh": 3.75, "Bi–Bi": 3.75}, "lowest_mixture_of_other_formulas": [{"formula": "SrRhN", "space_group": "P4_2/mmc", "share_of_atoms": 0.562, "formation_energy_eV_per_atom": -0.677, "structure_is_from": "Alexandria"}, {"formula": "Sr11Bi10", "space_group": "I4/mmm", "share_of_atoms": 0.394, "formation_energy_eV_per_atom": -1.06, "structure_is_from": "the Materials Project"}, {"formula": "RhBi", "space_group": "P6_3/mmc", "share_of_atoms": 0.025, "formation_energy_eV_per_atom": -0.202, "structure_is_from": "the Materials Project"}, {"formula": "SrN2", "space_group": "I4/mmm", "share_of_atoms": 0.019, "formation_energy_eV_per_atom": -0.73, "structure_is_from": "the Materials Project"}], "energy_above_that_mixture_meV_per_atom": 69}, "structure": {"cell": {"a": 5.687, "c": 3.75}, "sites": [["Sr", "2e", 0, 0.5, 0.5], ["Rh", "1a", 0, 0, 0], ["Bi", "1c", 0.5, 0.5, 0], ["N", "1b", 0, 0, 0.5]], "relaxed_in": "r²SCAN+rVV10", "before_relaxation": {"source": "a calculated one from the Alexandria database", "space_group": "P4/mmm", "cell": {"a": 5.779, "c": 3.784}, "sites": [["Sr", "2e", 0, 0.5, 0.5], ["Rh", "1a", 0, 0, 0], ["Bi", "1c", 0.5, 0.5, 0], ["N", "1b", 0, 0, 0.5]]}}, "notes_on_the_results": {"notes": ["The values with spin–orbit coupling rest on a further run, with no atom moved and the spins started along c. All the others leave it out. The coupling's change in the states at the Fermi level is only rough, above all near a band's edge, since its tetrahedra aren't corrected for the bands' curvature.", "The formation energy is relative to fcc Sr (ferromagnetic in r²SCAN+rVV10, unlike the real metal; the moments lower that metal by about 8 meV per Sr atom), fcc Rh, rhombohedral Bi and N₂ molecules.", "The magnetic order is undecided, since the lowest states are too close to rank with confidence. Only some starts reach its moments, and DFT often gives such a metal moments that the real one lacks, so this one's may not be real."], "on_the_method": {"known_error": "On compounds with a large volume per atom in our tests, it missed measured formation enthalpies by 0.06 eV per atom and volumes by 1.7% on average. Its competing phases and elements may have used any of our builds. Put on one zero, their energies agreed within 0.13 meV per atom in nine of ten, but about one magnetic run in fifty ended in another state."}}, "run_times": {"relaxation_and_ground_state": ["The learned potential PET-MAD, first guess at the structure, which DFT may not use (5 atoms): 18 s on 4 vCPUs (AMD EPYC).", "r²SCAN+rVV10 single point, 11 runs: from 7 s (5 atoms, 300 k-points, light settings) to 14 s (10 atoms, 160 k-points, spin-polarised, light settings) on 4 vCPUs (AMD EPYC), summing to 1.9 min.", "r²SCAN+rVV10 single point, 5 runs (10 atoms, spin-polarised): from 6 s (160 k-points, light settings) to 18 s (8×8×8 k-mesh) on 16 vCPUs (AMD EPYC), summing to 61 s.", "r²SCAN+rVV10 relaxation, 7 runs: from 8 s (5 atoms, 300 k-points, spin-polarised, 5 steps) to 49 s (10 atoms, 512 k-points, spin-polarised, 4 steps) on 16 vCPUs, summing to 2.0 min.", "r²SCAN+rVV10 single point with band energies (10 atoms, 512 k-points, bands at 172 k-points, spin-polarised): 27 s on 16 vCPUs (AMD EPYC).", "r²SCAN+rVV10 single point with density of states, 2 runs (10 atoms, 105 k-points, 840-point k-mesh for the density of states, spin-polarised): 21 to 23 s each on 16 vCPUs.", "r²SCAN+rVV10+SOC single point with density of states (10 atoms, 105 k-points, 840-point k-mesh for the density of states): 57 s on 16 vCPUs (AMD EPYC).", "Together these used 91 vCPU-minutes."]}}